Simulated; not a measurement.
{"formula": "TaCrMnGa", "space_group": "F-43m", "property": "Bader charges", "method": {"name": "r²SCAN, with Bader's analysis of the density", "program": "our DFT code", "known_error": "In our tests on over 100 crystals, our DFT code's and VASP's mean charges of an element differed by 0.01 e in the median, and by about 0.3 e at most, in perchlorates, where our DFT code's match a calculation with all the electrons."}, "notes": ["A Bader charge is not an oxidation state: in a salt it's usually smaller, and in an alloy it also counts how the atoms share the space.", "Our own script averages the atoms' charges, and gives any maximum of the density on a bond between two like atoms of a non-metal or metalloid to those atoms.", "Electrons between the atoms, as in an electride, count as an atom's unless the density has a maximum there.", "The values leave out spin–orbit coupling.", "The remaining notes are on the crystal's structure and ground state.", "r²SCAN puts the magnetic metals Cr, Fe and Co too low in energy beside many of their compounds, so one that has been made can seem unstable, most of all where that element is among its competing phases.", "r²SCAN can give a metal moments that are too large, or that the real one lacks, and can choose the wrong order."], "structure": {"cell": {"a": 6.032}, "sites": [["Ta", "4a", 0, 0, 0], ["Cr", "4c", 0.25, 0.25, 0.25], ["Mn", "4d", 0.75, 0.75, 0.75], ["Ga", "4b", 0.5, 0.5, 0.5]], "relaxed_in": "r²SCAN", "starting_structure": "a calculated one from the Open Quantum Materials Database"}, "values": {"mean_charges_e": {"Ta": 0.45, "Cr": 0.2, "Mn": -0.32, "Ga": -0.33}, "mean_basin_volumes_Å3": {"Ta": 15.6, "Cr": 12.0, "Mn": 13.1, "Ga": 14.2}}, "ground_state": {"method": "r²SCAN", "program": "our DFT code", "energy_above_hull_meV_per_atom": 97, "magnetic_order": "ferromagnetic"}, "run_times": {"this_property": ["Our DFT code, r²SCAN single point with Bader charges (4 atoms, 9×9×9 k-mesh, spin-polarised): 23 s on 4 vCPUs (Intel Xeon)."]}}